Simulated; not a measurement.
{"material": "amorphous SiO₂/largely crystalline HfO₂ with an oxide layer of 75% Ta and 25% Zr", "family": "dipole layers between amorphous silica and largely crystalline hafnia", "design": {"dopant": "Zr", "codopant": "Ta", "share": 75}, "added_cations_1e14_per_cm2": {"Ta": 5.44, "Zr": 1.81}, "method": "Learned potentials made this structure. NEP89 quenched the two films, and PET-MAD relaxed them, and then, with every mass set to 25 u, melted the middle of the stack at 5000 K, held it at 3200 K for 4.5 ps, cooled it to 1400 K in 9 ps and then to 100 K, and relaxed it. r²SCAN at 500 eV (PAW, Γ point, dipole correction) then relaxed it for up to 12 steps, towards 0.12 eV/Å. Atoms tagged 0 stayed where the potentials put them, and those tagged 2 moved as one body. The undoped stacks' and crystalline oxides' values were calculated beforehand in the DFT code, with the same PAW files. A threshold shift is the vacuum step of a blank, which is the same stack with a layer of HfO₂, less this stack's.", "check_against_measurements": "This method missed its check: for six elements, differences between mean shifts were 0.32 V off, where 0.25 was allowed and predicting no change gives 0.44. That supports a large change's direction, and not its size. The other quantities are unchecked. No measured shift was compared for Zr.", "limits": "There is no silicon channel, gate metal or fixed charge, and the layer was put at the interface by hand. The potentials have no explicit long-range electrostatics. PET-MAD's energies favour large dipoles more than r²SCAN's do, so it probably exaggerates differences between layers. The slab's free faces can set its gap. The melt's height is fixed by an assumed volume for each oxide, which the added thickness mostly repeats.", "note": "This is one small glass. Its step scatters from glass to glass by 0.6 to 1.2 V, depending on the layer, so only the mean of many is a prediction. A state's shares are as the DFT code divides it among the atoms, and another division would give other shares.", "zero_of_the_shifts": "The blank only adds HfO₂ to HfO₂, which should shift nothing, yet its vacuum step lies 0.26 ± 0.05 V from that of the stack with no layer, for an unknown cause. So the zero of these shifts is unsure by about that much, and those from the blank were mostly more negative than the measured ones. This layer's mean shift is negative from the blank and positive from the stack with no layer, so the calculation doesn't show which way it moves a threshold.", "threshold_shift_of_all_cells_V": {"mean": -0.092, "standard_error": 0.071, "cells": 126, "mean_from_the_stack_with_no_layer": 0.18}, "r2SCAN": {"vacuum_step_hafnia_less_silica_eV": -1.347, "slab_gap_eV": 3.955, "highest_filled_state_shares": {"Si": 0.0, "O": 0.95, "Hf": 0.05, "Ta": 0.0, "Zr": 0.0}, "lowest_empty_state_shares": {"Si": 0.0, "O": 0.35, "Hf": 0.03, "Ta": 0.59, "Zr": 0.02}, "threshold_shift_V": -0.28, "largest_force_left_eV_per_angstrom": 0.086, "dopants": {"Ta": {"effective_coordination_number": 4.89, "oxygen_bond_angstrom": 1.929, "share_of_its_oxygens_on_Si": 0.2, "share_of_its_oxygens_on_Hf": 0.52}, "Zr": {"effective_coordination_number": 5.17, "oxygen_bond_angstrom": 2.08, "share_of_its_oxygens_on_Si": 0.25, "share_of_its_oxygens_on_Hf": 0.42}}, "Si_O_Si_bridges": 44, "oxygens_on_one_Si": 8, "O_O_bonds": 0}, "structure_from_the_learned_potentials": {"cell_angstrom": [10.5, 10.5, 30.0], "elements": "Si Si O O Si O O Si O Si Si Si O O O O Si Si O O O O Si O O O O O Si O Si O O O O O Si O Si O Si O O O O O O O O O Si O Si Si Si Si O Si O O O O O Si Si O O O O O O Si O O O O O O Hf O O O O O Hf O O Hf O Hf O O Hf O O O Hf Hf O Hf Hf O O Hf O O O O Hf Hf O Hf Hf Hf O O O O Hf O O O O O O O Hf O Hf Hf O O Hf O O O O Hf Hf Hf O Hf O O Ta O O O O O Ta O O O O Ta O O O Zr O O Ta O Zr O O Ta O O Ta", "tags": "100111101110010111010010101001011010100111000111111010001110000100111010112212212112222221111121121222211212222121211112221111112122212121211122111111111111111111111111111", "positions_angstrom": [[8.41, 2.325, 11.785], [10.06, 7.42, 6.516], [2.42, 7.739, 7.654], [3.764, 7.998, 9.96], [0.789, 10.033, 14.373], [0.683, 3.412, 9.739], [6.199, 4.922, 10.704], [6.4, 3.985, 7.062], [5.539, 10.448, 10.923], [3.212, 2.15, 11.892], [6.208, 9.427, 14.962], [7.18, 6.887, 6.209], [9.618, 8.591, 7.567], [3.817, 0.903, 12.757], [2.889, 2.609, 8.578], [0.992, 9.633, 10.328], [0.557, 3.445, 11.361], [7.559, 4.636, 9.86], [6.654, 5.325, 6.119], [0.041, 4.951, 11.735], [2.307, 5.9, 5.858], [6.117, 7.909, 5.479], [4.76, 4.703, 11.4], [0.992, 3.598, 7.052], [3.785, 4.427, 10.194], [8.722, 7.001, 5.65], [10.11, 7.607, 11.241], [6.251, 1.048, 8.626], [8.091, 9.01, 7.932], [4.503, 3.247, 12.138], [3.432, 8.661, 8.504], [2.558, 1.24, 10.646], [2.812, 1.997, 16.027], [0.709, 1.144, 8.499], [8.199, 3.386, 10.595], [4.889, 4.062, 7.631], [9.479, 6.155, 11.487], [2.571, 5.163, 8.333], [4.986, 8.916, 6.104], [2.076, 7.651, 11.879], [1.754, 0.324, 9.542], [10.055, 9.745, 15.341], [0.806, 8.001, 5.612], [0.138, 6.085, 7.276], [6.625, 2.439, 6.481], [6.046, 10.356, 13.626], [7.82, 0.992, 11.074], [10.033, 2.303, 11.915], [0.476, 9.512, 12.876], [8.543, 5.885, 10.187], [3.655, 7.604, 11.538], [2.778, 10.134, 8.497], [0.808, 8.623, 11.585], [1.266, 2.675, 8.387], [3.678, 4.028, 8.698], [6.469, 0.862, 7.001], [4.295, 6.155, 11.994], [4.947, 10.265, 12.436], [2.646, 9.781, 19.208], [7.447, 4.266, 8.261], [7.717, 10.283, 6.945], [4.834, 8.659, 7.71], [3.55, 8.438, 5.417], [6.833, 0.278, 9.992], [1.484, 5.181, 7.107], [7.299, 7.582, 7.695], [1.946, 3.143, 12.18], [7.696, 9.508, 9.431], [7.26, 9.981, 16.047], [5.354, 0.035, 6.076], [4.35, 8.753, 12.446], [2.321, 7.546, 6.039], [2.091, 9.237, 14.944], [5.057, 0.782, 20.705], [3.682, 4.298, 24.532], [6.127, 7.793, 24.58], [0.033, 2.573, 19.03], [6.447, 6.041, 22.767], [7.564, 0.793, 23.047], [2.603, 4.216, 20.907], [3.726, 6.038, 22.571], [8.4, 0.17, 18.574], [7.668, 2.663, 19.047], [8.98, 9.54, 22.571], [7.564, 4.292, 23.054], [8.934, 7.793, 24.528], [3.68, 0.794, 24.523], [2.315, 7.79, 23.049], [6.122, 0.788, 24.572], [1.253, 4.197, 19.276], [7.757, 0.803, 20.942], [2.573, 2.568, 18.84], [9.222, 9.37, 20.213], [10.37, 4.356, 20.771], [8.928, 0.795, 24.524], [5.78, 9.511, 19.015], [1.648, 7.944, 18.952], [10.228, 6.041, 24.156], [2.688, 7.777, 20.834], [2.315, 4.292, 23.054], [4.98, 9.539, 24.151], [6.446, 2.543, 22.765], [1.2, 9.542, 22.769], [6.617, 0.832, 19.284], [5.234, 5.828, 18.683], [6.126, 4.288, 24.583], [5.161, 7.596, 20.557], [8.974, 2.546, 22.571], [4.977, 6.039, 24.159], [2.312, 0.793, 23.052], [3.725, 2.549, 22.573], [9.266, 6.075, 20.465], [7.567, 7.79, 23.053], [3.85, 2.431, 20.449], [1.196, 6.04, 22.762], [0.207, 9.434, 18.643], [3.525, 8.023, 17.847], [10.496, 7.673, 20.408], [9.178, 2.485, 20.496], [8.932, 4.298, 24.529], [3.728, 9.538, 22.567], [1.195, 2.541, 22.762], [2.443, 1.03, 20.962], [8.447, 8.219, 18.504], [3.944, 4.392, 16.854], [10.277, 5.626, 18.546], [1.211, 0.8, 19.235], [7.858, 7.817, 20.886], [10.227, 9.54, 24.158], [3.871, 5.977, 20.412], [0.877, 7.789, 24.579], [0.871, 0.793, 24.581], [4.977, 2.541, 24.158], [10.275, 0.633, 20.637], [0.875, 4.289, 24.579], [2.365, 5.942, 19.069], [3.684, 7.792, 24.522], [4.166, 9.416, 20.482], [10.226, 2.542, 24.156], [6.57, 7.606, 19.01], [5.143, 4.146, 20.487], [10.44, 5.846, 16.625], [6.451, 9.54, 22.759], [8.974, 6.043, 22.571], [4.338, 2.607, 16.804], [4.009, 6.557, 15.447], [6.454, 5.266, 14.91], [9.276, 2.299, 15.779], [8.612, 6.287, 12.893], [6.813, 8.012, 14.368], [5.417, 5.703, 16.567], [7.808, 4.228, 20.932], [6.384, 7.233, 16.952], [0.972, 1.165, 14.345], [4.732, 9.228, 15.62], [7.945, 6.531, 14.624], [6.644, 4.25, 17.237], [8.931, 4.928, 15.385], [5.143, 2.188, 18.558], [7.641, 3.23, 15.175], [7.779, 2.759, 13.227], [5.768, 2.356, 15.644], [3.216, 8.134, 16.042], [0.736, 0.921, 17.214], [8.981, 9.494, 16.972], [1.335, 7.293, 16.8], [7.712, 5.834, 19.135], [0.714, 2.184, 15.941], [9.098, 7.359, 15.897], [0.91, 4.053, 16.549], [6.636, 4.279, 19.254]]}, "structure_after_r2SCAN": {"cell_angstrom": [10.5, 10.5, 30.0], "elements": "Si Si O O Si O O Si O Si Si Si O O O O Si Si O O O O Si O O O O O Si O Si O O O O O Si O Si O Si O O O O O O O O O Si O Si Si Si Si O Si O O O O O Si Si O O O O O O Si O O O O O O Hf O O O O O Hf O O Hf O Hf O O Hf O O O Hf Hf O Hf Hf O O Hf O O O O Hf Hf O Hf Hf Hf O O O O Hf O O O O O O O Hf O Hf Hf O O Hf O O O O Hf Hf Hf O Hf O O Ta O O O O O Ta O O O O Ta O O O Zr O O Ta O Zr O O Ta O O Ta", "tags": "100111101110010111010010101001011010100111000111111010001110000100111010112212212112222221111121121222211212222121211112221111112122212121211122111111111111111111111111111", "positions_angstrom": [[8.439, 2.2, 11.682], [10.06, 7.42, 6.516], [2.42, 7.739, 7.654], [3.808, 7.956, 9.924], [0.787, 9.812, 14.144], [0.701, 3.421, 9.736], [6.251, 4.711, 10.792], [6.4, 3.985, 7.062], [5.46, 10.407, 10.858], [3.158, 2.07, 11.9], [6.214, 9.31, 14.821], [7.18, 6.887, 6.209], [9.618, 8.591, 7.567], [3.762, 0.807, 12.731], [2.889, 2.609, 8.578], [0.997, 9.499, 10.182], [0.543, 3.359, 11.35], [7.563, 4.506, 9.864], [6.654, 5.325, 6.119], [-0.025, 4.825, 11.787], [2.307, 5.9, 5.858], [6.117, 7.909, 5.479], [4.777, 4.61, 11.419], [0.992, 3.598, 7.052], [3.824, 4.435, 10.18], [8.722, 7.001, 5.65], [10.14, 7.428, 11.06], [6.251, 1.048, 8.626], [8.091, 9.01, 7.932], [4.444, 3.157, 12.123], [3.432, 8.661, 8.504], [2.476, 1.197, 10.647], [2.781, 1.787, 15.604], [0.709, 1.144, 8.499], [8.271, 3.216, 10.448], [4.889, 4.062, 7.631], [9.453, 6.043, 11.453], [2.571, 5.163, 8.333], [4.986, 8.916, 6.104], [2.087, 7.491, 11.753], [1.719, 0.284, 9.518], [9.982, 9.537, 15.016], [0.806, 8.001, 5.612], [0.138, 6.085, 7.276], [6.625, 2.439, 6.481], [6.045, 10.278, 13.521], [7.785, 0.868, 11.062], [10.057, 2.152, 11.819], [0.454, 9.333, 12.658], [8.512, 5.766, 10.174], [3.68, 7.515, 11.484], [2.778, 10.134, 8.497], [0.824, 8.448, 11.398], [1.266, 2.675, 8.387], [3.678, 4.028, 8.698], [6.469, 0.862, 7.001], [4.359, 6.096, 11.966], [4.902, 10.195, 12.377], [2.702, 9.306, 18.75], [7.447, 4.266, 8.261], [7.717, 10.283, 6.945], [4.834, 8.659, 7.71], [3.55, 8.438, 5.417], [6.784, 0.221, 9.971], [1.484, 5.181, 7.107], [7.299, 7.582, 7.695], [1.917, 3.09, 12.201], [7.656, 9.46, 9.421], [7.225, 9.836, 15.965], [5.354, 0.035, 6.076], [4.31, 8.683, 12.411], [2.321, 7.546, 6.039], [2.081, 9.023, 14.727], [5.126, 0.345, 20.274], [3.733, 3.838, 24.109], [6.178, 7.332, 24.156], [0.122, 2.109, 18.602], [6.498, 5.581, 22.344], [7.615, 0.333, 22.624], [2.64, 3.747, 20.461], [3.777, 5.577, 22.148], [8.547, -0.16, 18.284], [7.732, 2.254, 18.6], [9.032, 9.08, 22.148], [7.616, 3.832, 22.63], [8.986, 7.333, 24.105], [3.732, 0.333, 24.1], [2.367, 7.33, 22.626], [6.174, 0.328, 24.149], [1.306, 3.782, 18.791], [7.789, 0.364, 20.526], [2.691, 2.148, 18.357], [9.266, 8.973, 19.881], [10.397, 3.919, 20.274], [8.98, 0.335, 24.101], [5.846, 9.075, 18.617], [1.658, 7.481, 18.601], [10.28, 5.58, 23.733], [2.742, 7.338, 20.427], [2.367, 3.832, 22.63], [5.032, 9.078, 23.728], [6.497, 2.083, 22.342], [1.252, 9.081, 22.346], [6.664, 0.405, 18.835], [5.311, 5.454, 18.313], [6.177, 3.828, 24.16], [5.213, 7.174, 20.19], [9.026, 2.086, 22.148], [5.029, 5.579, 23.736], [2.364, 0.332, 22.629], [3.776, 2.088, 22.15], [9.326, 5.665, 20.065], [7.618, 7.33, 22.63], [3.918, 2.003, 20.029], [1.248, 5.58, 22.339], [0.251, 9.021, 18.281], [3.681, 7.499, 17.497], [10.549, 7.282, 20.082], [9.234, 2.03, 20.052], [8.984, 3.838, 24.106], [3.78, 9.078, 22.144], [1.247, 2.081, 22.339], [2.53, 0.567, 20.514], [8.481, 7.877, 18.199], [3.914, 4.102, 16.53], [10.393, 5.419, 18.195], [1.27, 0.33, 18.846], [7.894, 7.354, 20.499], [10.279, 9.08, 23.735], [3.931, 5.551, 20.009], [0.928, 7.328, 24.156], [0.923, 0.332, 24.158], [5.029, 2.081, 23.735], [10.357, 0.222, 20.282], [0.927, 3.828, 24.156], [2.434, 5.508, 18.67], [3.736, 7.331, 24.098], [4.222, 8.985, 20.053], [10.278, 2.081, 23.733], [6.647, 7.186, 18.662], [5.191, 3.737, 20.088], [10.493, 5.558, 16.282], [6.503, 9.079, 22.336], [9.026, 5.583, 22.148], [4.27, 2.3, 16.497], [4.068, 6.339, 15.022], [6.405, 4.996, 14.591], [9.275, 2.057, 15.615], [8.588, 6.233, 12.838], [6.844, 7.924, 14.204], [5.352, 5.399, 16.208], [7.849, 3.773, 20.519], [6.584, 6.787, 16.547], [0.927, 0.949, 14.071], [4.74, 9.046, 15.459], [7.856, 6.376, 14.555], [6.621, 3.903, 16.859], [8.877, 4.717, 15.239], [5.218, 1.822, 18.199], [7.614, 2.985, 15.044], [7.788, 2.662, 13.086], [5.706, 2.053, 15.351], [3.259, 7.853, 15.742], [0.866, 0.467, 16.815], [9.04, 9.181, 16.684], [1.431, 6.979, 16.443], [7.796, 5.399, 18.719], [0.709, 1.872, 15.707], [9.189, 7.142, 15.692], [0.951, 3.746, 16.396], [6.689, 3.857, 18.862]]}, "run_times": ["melt and quench of 2 cells with the learned potential PET-MAD, 64 runs (171 atoms): 2,105 to 7,622 s each on 4 vCPUs (AMD EPYC, Intel Xeon).", "r²SCAN relaxation, 127 runs (171 atoms): 131 to 678 s each on 16 vCPUs (AMD EPYC, Intel Xeon).", "HSE06 single point, 4 runs (171 atoms): 549 to 724 s each on 16 vCPUs (AMD EPYC)."]}